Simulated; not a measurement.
{"formula": "Cu2CdGeS4", "space_group": "Pmn2_1", "property": "core-level binding energy in X-ray photoemission", "of": {"line": "Cd 3d5/2"}, "method": {"name": "HSE06 without the valence electrons' spin–orbit coupling, with a core electron taken out of one atom in a supercell of 32 atoms, and the valence electrons relaxed (ΔSCF)", "program": "dft", "known_error": "In our tests without moments, this calculation in HSE06 put 15 measured lines of elements past Ti too low by 0.4 to 2.8 eV, so only differences between one element's crystals should be set against measurements."}, "notes": ["The hole leaves the supercell charged. The DFT code adds 0.31 eV for its periodic images, with the electrons' permittivity of 7.4 to 8.1 that it gives in r²SCAN.", "Counted from the valence band's top, an energy tells as much of that top as of the atom's charge, and a spectrum that is counted from the Fermi level would lie higher.", "The energies are the calculation's own, with no measured line to set their scale. In the supercell, the DFT code's search for a lower state of the electrons was off. Satellites, vibrations and surfaces are left out.", "The remaining notes are on the crystal's structure and ground state.", "r²SCAN puts Cu's and Ag's filled d levels too high, so such a compound's gap is typically 0.6 to 1.1 eV too narrow, and can close."], "values": {"binding_energy_from_the_valence_band_top_eV": 402.45, "counted_from": "the valence band's top"}, "structure": {"cell": {"a": 7.698, "b": 6.536, "c": 6.293}, "sites": [["Cu", "4b", 0.2494, 0.172, 0], ["Cd", "2a", 0, 0.3423, 0.498], ["Ge", "2a", 0, 0.6776, 0.9958], ["S", "2a", 0, 0.3451, 0.9027], ["S", "2a", 0, 0.7047, 0.3523], ["S", "4b", 0.2304, 0.8449, 0.863]], "relaxed_in": "r²SCAN", "starting_structure": "a measured one from the Crystallography Open Database"}, "ground_state": {"method": "r²SCAN", "program": "dft", "energy_above_hull_meV_per_atom": 0, "magnetic_order": "none"}, "notes_on_the_results": {"notes": ["The same calculation in plain r²SCAN gives 405.32 eV. Part of that difference is the core's own, and alike in all of the element's crystals."]}, "run_times": {"this_property": ["HSE06 single point (16 atoms, 32 k-points): 62 s on 16 vCPUs (AMD EPYC).", "r²SCAN DFPT permittivity and Born charges with their ground state (16 atoms, 96 k-points, 504-point k-mesh for the density and further k-points of its own for the field's response): 11 min on 16 vCPUs (Intel Xeon).", "pydefect, image-charge correction: 2 s on 4 vCPUs (AMD EPYC).", "HSE06 ΔSCF core-level binding energy from a ground state and a spin-polarised core-hole run (32 atoms, 16 k-points): 10 min on 32 vCPUs (AMD EPYC).", "r²SCAN single point (16 atoms, 32 k-points): 16 s on 4 vCPUs (AMD EPYC).", "r²SCAN ΔSCF core-level binding energy from a ground state and a spin-polarised core-hole run (32 atoms, 16 k-points): 57 s on 16 vCPUs (AMD EPYC).", "Together these used 8.9 vCPU-hours."]}}